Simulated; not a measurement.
{"formula": "K3NaCr2O8", "space_group": "P-3m1", "property": "lattice thermal conductivity", "of": {"temperature_K": 300}, "method": {"name": "harmonic phonons by finite displacements in r²SCAN", "program": "Our DFT code for the forces and phonopy 4.13 for the interpolation, with our own scripts for the force constants and sums", "known_error": "In our tests of r²SCAN, 11 of 136 crystals with a measured structure had an imaginary mode, and in 7 crystals whose lowest mode was at 20i to 73i cm⁻¹, VASP's lay within 9 cm⁻¹ of it."}, "notes": ["The remaining notes are on the crystal's structure and ground state.", "In a chromate or an alkali metal's vanadate, the gap in r²SCAN can be too wide, as four were by 15 to 23% in our tests."], "caution": "Some of these results are doubtful; see the notes after them.", "values": {"conductivity_W_per_m_K": null}, "structure": {"cell": {"a": 5.814, "c": 7.478}, "sites": [["K", "1a", 0, 0, 0], ["K", "2d", "1/3", "2/3", 0.3386], ["Na", "1b", 0, 0, 0.5], ["Cr", "2d", "1/3", "2/3", 0.7762], ["O", "2d", "1/3", "2/3", 0.9928], ["O", "6i", 0.1802, 0.8198, 0.6983]], "relaxed_in": "r²SCAN", "starting_structure": "a measured one from the Crystallography Open Database"}, "ground_state": {"method": "r²SCAN", "program": "our DFT code", "energy_above_hull_meV_per_atom": 0, "magnetic_order": "none"}, "notes_on_the_results": {"notes": ["No conductivity was calculated, since the Boltzmann equation needs every phonon to be real.", "There are imaginary modes at 1 of the 4 wavevectors that were calculated. The lowest calculated mode is 35i cm⁻¹ at A. It has 59% of its kinetic energy on O and 37% on K. K moves furthest. So the crystal would distort at 0 K, unless zero-point motion prevents it. Heat can make such a structure stable, which harmonic phonons can't show."]}, "run_times": {"this_property": ["Our DFT code, r²SCAN single point (14 atoms, 144 k-points): 13 s on 4 vCPUs (AMD EPYC).", "Our DFT code, r²SCAN single point, 48 runs: from 10 s (14 atoms, 144 k-points) to 36 s (28 atoms, 72 k-points) on 16 vCPUs (AMD EPYC), summing to 16 min.", "Our DFT code, r²SCAN DFPT permittivity and Born charges with their ground state (14 atoms, 48 k-points, further k-points of its own for the field's response): 10 s on 16 vCPUs (AMD EPYC).", "phonopy, phonon spectrum and thermal properties from given force constants (14 atoms): 4 s on 4 vCPUs (AMD EPYC).", "phonopy, phonon density of states from given force constants (14 atoms): 3 s on 4 vCPUs (AMD EPYC).", "Together these used 4.4 vCPU-hours."]}}